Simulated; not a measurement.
{"formula": "La2MgTiO6", "space_group": "R-3", "property": "large polarons", "method": {"name": "r²SCAN, by Fröhlich's model and Feynman's solution of it, from the band masses, the Born charges and the vibrations at Γ", "program": "dft", "known_error": "In our tests on six simple semiconductors and halides, the electrons' coupling lay within 20% of the value that follows from measurements in five (listed by Devreese, arXiv:cond-mat/0004497) and was half of it in CuCl (whose measured phonon we took from memory), and holes, edges of d or f bands and compounds of Pb, Bi or Po weren't tested."}, "notes": ["Masses are in electron masses, at the polar phonons' energy from each band edge, and α is the Fröhlich coupling. The model leaves out short-range forces, which can trap a carrier whatever its α.", "Here k is in the reciprocal vectors of the cell that is given.", "The remaining notes are on the crystal's structure and ground state.", "In a wide-gap oxide of Ti, V, Nb, Ta, Mo or W, the gap in r²SCAN is typically 0 to 15% below the measured edge of absorption, by our tests."], "caution": "Some of these results are doubtful; see the notes after them.", "values": {"electron_frohlich_coupling": null, "electron_polaron_binding_meV": null, "electron_polaron_mass_m_e": null, "hole_frohlich_coupling": null, "hole_polaron_binding_meV": null, "hole_polaron_mass_m_e": null, "mean_longitudinal_polar_phonon_meV": null}, "structure": {"cell": {"a": 5.591, "c": 13.459}, "sites": [["La", "6c", 0, 0, 0.2499], ["Mg", "3a", 0, 0, 0], ["Ti", "3b", 0, 0, 0.5], ["O", "18f", 0.0101, 0.4348, 0.2487]], "relaxed_in": "r²SCAN", "starting_structure": "a calculated one from the Open Quantum Materials Database"}, "ground_state": {"method": "r²SCAN", "program": "dft", "energy_above_hull_meV_per_atom": 6, "magnetic_order": "none"}, "notes_on_the_results": {"notes": ["A vibration at Γ is too near zero to tell whether the crystal would distort. It lies at 28i cm⁻¹, and its kinetic energy is 80% O and 20% La.", "ε∞ is 4.85. What follows is for the undistorted crystal, and leaves out any vibration that stays imaginary with the long wave's own field. By the others, 1/ε∞ − 1/ε₀, as a mean over directions, is 0.182. The longitudinal polar modes that screen most lie between 25 and 86 meV. One mean stands for them only roughly. Of all this, only ε∞ counts as a value.", "Electrons, at the zone-boundary point k = (0, 0.5, 1): the conductivity mass is 2.5, and α uses ⟨√m⟩² = 2.9. Summed over the polar modes, α is 4.60, and with a mean phonon of 66 meV the length √(ħ/2mω) is 4.5 Å. The polaron is bound by 323 meV, and its mass is 13. With the band's anisotropy, the coupling is taken to add to the polaron's mass as α = 5.44 would in a round band. By direction and band, the masses run from about 1.6 to 9.7 or more, so one mass stands for them only roughly. So heavy a carrier, with so short a length, may really be a small polaron, which this model doesn't describe. Another valley at Γ, 0.07 eV further from the gap, is left out. None of these numbers for the electrons counts as a value, since the crystal may distort.", "Holes, at Γ: the conductivity mass is 1.3, and α uses ⟨√m⟩² = 1.6. Summed over the polar modes, α is 3.28, and with a mean phonon of 67 meV the length √(ħ/2mω) is 6.1 Å. The polaron is bound by 229 meV, and its mass is 3.8. With the band's anisotropy, the coupling is taken to add to the polaron's mass as α = 4.38 would in a round band. By direction and band, the masses run from about 0.54 to 2.9 or more, so one mass stands for them only roughly. None of these numbers for the holes counts as a value, since the crystal may distort.", "The remaining notes are on the crystal's structure and ground state.", "The crystal lies 6 meV per atom above another structure of this formula, a measured one (COD 1521493) in space group P2_1/c."]}, "run_times": {"this_property": ["r²SCAN DFPT Γ-point phonons, permittivity and Born charges with their ground state (10 atoms, 4×4×4 k-mesh, further k-points of its own for the field's response): 43 s on 16 vCPUs (Intel Xeon).", "r²SCAN DFPT Γ-point phonons with their ground state (10 atoms, 7×7×7 k-mesh): 52 s on 16 vCPUs (Intel Xeon).", "r²SCAN single point with band energies (10 atoms, 4×4×4 k-mesh, bands at 189 k-points): 4 s on 16 vCPUs (AMD EPYC).", "r²SCAN single point with band energies, 4 runs (10 atoms, 4×4×4 k-mesh): from 8 s (bands at 12 k-points) to 14 s (bands at 77 k-points) on 4 vCPUs (Intel Xeon), summing to 41 s.", "Together these used 29 vCPU-minutes."]}}